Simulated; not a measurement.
{"formula": "LaGaOS2", "space_group": "Pca2_1", "property": "electric field gradients and quadrupole couplings", "method": {"name": "r²SCAN", "program": "dft", "known_error": "In our tests on 74 crystals, 83 quadrupole couplings of various elements lay typically 10% from the measured ones, and within 25% four times in five, though small ones can be far off."}, "notes": ["The gradients are for atoms at rest. Vzz is the tensor's principal value of largest size. A coupling is the size of eQVzz/h, for the isotope's tabulated quadrupole moment Q (Stone, IAEA, INDC(NDS)-0833, 2021). A site's number counts its element's sites in the structure's order.", "The remaining notes are on the crystal's structure and ground state.", "The gap in r²SCAN is typically 20 to 30% too narrow, by our tests."], "caution": "The crystal's structure or ground state is in some doubt; see the notes after the results.", "values": {"sites": {"La": {"Vzz_1e21_V_per_m2": 12.4, "asymmetry": 0.03, "isotope": "139La", "quadrupole_coupling_size_MHz": 61.5, "highest_NQR_line_MHz": 13.2}, "Ga": {"Vzz_1e21_V_per_m2": -9.31, "asymmetry": 0.23, "Vzz_axis": "towards a neighbouring S", "isotope": "69Ga", "quadrupole_coupling_size_MHz": 38.5, "highest_NQR_line_MHz": 19.4}, "O": {"Vzz_1e21_V_per_m2": 0.36, "asymmetry": 0.54, "isotope": "17O", "quadrupole_coupling_size_MHz": 0.224, "highest_NQR_line_MHz": 0.064}, "S1": {"Vzz_1e21_V_per_m2": 12.3, "asymmetry": 0.07, "isotope": "33S", "quadrupole_coupling_size_MHz": 20.6, "highest_NQR_line_MHz": 10.3}, "S2": {"Vzz_1e21_V_per_m2": -7.52, "asymmetry": 0.4, "isotope": "33S", "quadrupole_coupling_size_MHz": 12.6, "highest_NQR_line_MHz": 6.48}}}, "structure": {"cell": {"a": 5.909, "b": 11.695, "c": 5.845}, "sites": [["La", "4a", 0.0011, 0.103, 0], ["Ga", "4a", 0.0758, 0.4009, 0.4155], ["O", "4a", 0.2495, 0.9991, 0.2479], ["S", "4a", 0.0091, 0.7745, 0.0024], ["S", "4a", 0.048, 0.4197, 0.0204]], "relaxed_in": "r²SCAN", "starting_structure": "a guess, made by putting other elements into another crystal's structure, and relaxing or resizing it with learned potentials"}, "ground_state": {"method": "r²SCAN", "program": "dft", "energy_above_hull_meV_per_atom": 0, "magnetic_order": "none"}, "notes_on_the_results": {"notes": ["By Löwdin's projections, Ga's p orbital along the axis of Vzz holds 0.62 electrons, and the two across it 0.53 each on average. These counts move charge from anions to cations, so they compare only between sites with like neighbours, and to about 0.03 electron. In our tests an imbalance of under 0.2 electron followed the gradient poorly.", "The remaining notes are on the crystal's structure and ground state.", "Learned potentials relaxed some other structures of this formula and put them higher, and DFT didn't calculate them, so one may still be lower."]}, "run_times": {"this_property": ["r²SCAN single point with electric field gradients (20 atoms, 100 k-points): 38 s on 4 vCPUs (AMD EPYC).", "r²SCAN single point (20 atoms, 100 k-points): 63 s on 4 vCPUs (AMD EPYC).", "Together these used 6.7 vCPU-minutes."]}}